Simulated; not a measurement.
{"formula": "Na3Sc3CrO8", "space_group": "R-3m", "property": "Bader charges", "method": {"name": "r²SCAN+U (U = 1 eV on Cr), with Bader's analysis of the density", "program": "our DFT code", "known_error": "In our tests on over 100 crystals, our DFT code's and VASP's mean charges of an element differed by 0.01 e in the median, and by about 0.3 e at most, in perchlorates, where our DFT code's match a calculation with all the electrons."}, "notes": ["Sites are numbered by element in the order of the structure's list, and are given only where an element's atoms differ by 0.05 e or more.", "A Bader charge is not an oxidation state: in a salt it's usually smaller, and in an alloy it also counts how the atoms share the space.", "Our own script averages the atoms' charges, and gives any maximum of the density on a bond between two like atoms of a non-metal or metalloid to those atoms.", "The remaining notes are on the crystal's structure and ground state.", "r²SCAN+U can choose the wrong magnetic order, or give one to a crystal that really has none."], "caution": "The crystal's structure or ground state is in some doubt; see the notes after the results.", "values": {"mean_charges_e": {"Na": 0.87, "Sc": 2.06, "Cr": 2.05, "O": -1.35}, "charges_of_unlike_sites_e": {"O1": -1.43, "O2": -1.33}, "mean_basin_volumes_Å3": {"Na": 8.0, "Sc": 8.4, "Cr": 6.9, "O": 15.3}}, "structure": {"cell": {"a": 6.185, "c": 16.249}, "sites": [["Na", "9d", 0.5, 0, 0.5], ["Sc", "9e", 0.5, 0, 0], ["Cr", "3a", 0, 0, 0], ["O", "6c", 0, 0, 0.2662], ["O", "18h", 0.1542, 0.8458, 0.0641]], "relaxed_in": "r²SCAN+U (U = 1 eV on Cr)", "starting_structure": "a calculated one from the Alexandria database"}, "ground_state": {"method": "r²SCAN+U", "program": "our DFT code", "energy_above_hull_meV_per_atom": 66, "magnetic_order": "antiferromagnetic", "kind_of_order_is_decided_in_this_method": false}, "notes_on_the_results": {"notes": ["The remaining notes are on the crystal's structure and ground state.", "The magnetic order is undecided, since the lowest states are too close to rank with confidence.", "The gap depends on the order: in r²SCAN+U and on the same k-points, another state, with a net moment of 2.0 μB per formula unit, has a gap that is 0.20 eV narrower.", "In our tests on oxides of tetravalent or pentavalent Cr, so narrow a gap in r²SCAN with a U was typically a quarter of HSE06's. So it may be several times too narrow, though the only one that we could set against measurement was too wide."]}, "run_times": {"this_property": ["Our DFT code, r²SCAN+U single point with Bader charges (30 atoms, 108 k-points, spin-polarised): 56 s on 16 vCPUs (Intel Xeon)."]}}